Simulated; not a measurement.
{"formula": "Mg2ScSbO6", "space_group": "R3", "property": "Seebeck coefficient against doping and temperature", "of": {"carriers": "holes"}, "method": {"name": "Boltzmann equation at a constant relaxation time, on r²SCAN's bands with spin–orbit coupling", "program": "The DFT code and BoltzTraP2 26.3.1", "known_error": "In our only tests with gaps over 1 eV in r²SCAN, on three oxides and TiCoSb, whose gaps reach 2.2 eV, it fell short of all 14 measured coefficients, typically by a third."}, "notes": ["BoltzTraP2 interpolated the bands from 108 k-points that symmetry leaves distinct, and misses further points near the edges by about 3 meV.", "Each mass is that of one parabolic band with as many holes and the same conductivity or Seebeck coefficient.", "The values without an axis are for grains of all orientations side by side.", "While one sign of carrier conducts, the coefficient depends on how the relaxation time changes with energy, and not on its length. The second set of values has scattering in proportion to the density of states, which in doped crystals missed measurements by more, nearly always falling short, and sometimes had the wrong sign.", "Doping only moves the Fermi level in the static crystal's bands, which is crude at 10²¹ per cm³. Phonon drag and polarons are left out, and whether the crystal can be so doped or so heated isn't calculated.", "The remaining notes are on the crystal's structure and ground state.", "The gap in r²SCAN is typically 20 to 30% too narrow, by our tests."], "caution": "Some of these results are doubtful; see the notes after them.", "structure": {"cell": {"a": 5.205, "c": 14.033}, "sites": [["Mg", "3a", 0, 0, 0], ["Mg", "3a", 0, 0, 0.4952], ["Sc", "3a", 0, 0, 0.2098], ["Sb", "3a", 0, 0, 0.7025], ["O", "9b", 0.0339, 0.3464, 0.7706], ["O", "9b", 0.041, 0.6709, 0.275]], "relaxed_in": "r²SCAN", "starting_structure": "a calculated one from the Alexandria database"}, "values": {"net_doping_per_cm3": [1e+18, 1e+19, 1e+20, 1e+21], "seebeck_coefficient_microvolt_per_K": {"300 K": [799, 601, 403, 210], "600 K": [878, 679, 481, 284], "900 K": [913, 714, 516, 318]}, "seebeck_coefficient_with_scattering_by_density_of_states_microvolt_per_K": {"300 K": [734, 536, 339, 152], "600 K": [842, 644, 446, 252], "900 K": [897, 699, 500, 304]}, "seebeck_coefficient_by_axis_microvolt_per_K": {"a": {"300 K": [790, 592, 394, 202], "600 K": [871, 673, 474, 278], "900 K": [909, 711, 512, 315]}, "c": {"300 K": [812, 614, 416, 222], "600 K": [886, 688, 489, 292], "900 K": [917, 719, 520, 322]}}, "conductivity_over_relaxation_time_1e18_per_ohm_m_s": {"300 K": [0.0057, 0.057, 0.57, 5.2], "600 K": [0.0035, 0.035, 0.35, 3.3], "900 K": [0.0026, 0.026, 0.26, 2.6]}, "conductivity_over_relaxation_time_by_axis_1e18_per_ohm_m_s": {"a": {"300 K": [0.0051, 0.051, 0.5, 4.5], "600 K": [0.0029, 0.029, 0.29, 2.7], "900 K": [0.0021, 0.021, 0.21, 2.1]}, "c": {"300 K": [0.007, 0.07, 0.7, 6.5], "600 K": [0.0047, 0.047, 0.47, 4.5], "900 K": [0.0037, 0.037, 0.36, 3.6]}}, "fermi_level_below_the_valence_band_top_eV": {"300 K": [-0.18, -0.12, -0.06, 0.0], "600 K": [-0.43, -0.31, -0.19, -0.07], "900 K": [-0.69, -0.51, -0.33, -0.15]}, "conductivity_mass_in_electron_masses": {"300 K": [4.9, 4.9, 5.0, 5.5], "600 K": [8.1, 8.1, 8.1, 8.5], "900 K": [11, 11, 11, 11]}, "seebeck_mass_in_electron_masses": {"300 K": [11, 11, 11, 10], "600 K": [9.8, 9.8, 9.8, 9.7], "900 K": [8.6, 8.6, 8.6, 8.4]}, "highest_power_factor_over_relaxation_time_1e10_W_per_m_K2_s": {"300 K": 23, "600 K": 27, "900 K": 26}, "doping_at_that_power_factor_per_cm3": {"300 K": 1e+21, "600 K": 1e+21, "900 K": 1e+21}, "seebeck_coefficient_at_that_power_factor_microvolt_per_K": {"300 K": 210, "600 K": 284, "900 K": 318}, "gap_of_these_bands_eV": 4.63}, "ground_state": {"method": "r²SCAN", "program": "dft", "energy_above_hull_meV_per_atom": 0, "magnetic_order": "none"}, "notes_on_the_results": {"notes": ["The bands have a gap of 4.63 eV, against a gap of 4.64 eV without spin–orbit coupling.", "Within 0.3 eV of their top, the valence bands have maxima at a point near k = (0.37, 0.17, 0.35) (6 valleys), at a point near k = (0.26, 0.24, 0.13) (6 valleys, 0.09 eV lower), at Γ (one valley, 0.11 eV lower), at the zone-boundary point k = (0, 0, 1.5) (one valley, in one spin–orbit branch, 0.14 eV lower) and further off at other points. Here k is in the reciprocal axes of the conventional cell. Valleys with a barrier of under 15 meV between them count as one. Where the coupling parts the spins, a valley that is named for a point may lie beside it.", "The highest power factor is sought among the dopings of 10¹⁷ to 10²¹ per cm³ that give the coefficient the carriers' own sign, and leave the Fermi level within 0.5 eV of the gap. At 300, 600 and 900 K it is still rising at one of those limits."]}, "run_times": {"this_property": ["r²SCAN+SOC single point with band energies, 3 runs (10 atoms, 98 k-points): from 7 s (bands at 8 k-points) to 23 s (bands at 80 k-points) on 16 vCPUs, summing to 41 s.", "BoltzTraP2, band interpolation and Boltzmann transport (10 atoms, 18 bands, 108 irreducible k-points): 14 s on 4 vCPUs (AMD EPYC).", "BoltzTraP2, band interpolation and search for valleys (10 atoms, 18 bands, 108 irreducible k-points): 5 s on 4 vCPUs (AMD EPYC).", "Together these used 12 vCPU-minutes."]}}